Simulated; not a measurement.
{"conductor": "OsSi (CsCl type)", "space_group": "Pm-3m (221)", "shape": "a free-standing (110) film", "atoms_in_the_bare_cut's_repeat": "Os6Si6", "nominal_thickness_nm_at_r²SCAN's_lattice": 1.25, "series": ["The (110) films of OsSi (CsCl type)", "Conductors' bare films of about 1.15 nm in thickness"], "about": "The ballistic conductance counts the channels that are open along the current, with the atoms at rest. It's the most that this perfect periodic structure could pass, with ideal contacts, and isn't a resistivity: a real line conducts far less once it's longer than a mean free path, and roughness can scatter its surface's states most.", "method": "Plane-wave PAW DFT in VASP, in r²SCAN, PBEsol, RPBE and PBEsol+SOC, at 450 eV, with the datasets Si and Os, about 15 Å of vacuum and no dipole correction. The structure is r²SCAN's, and in PBEsol and RPBE it's scaled evenly to that method's own bulk volume, without being relaxed again. PBEsol+SOC adds spin–orbit coupling to PBEsol's converged potential, without further self-consistency. The self-consistent run, which gives the work function, has a Gaussian smearing of 0.06 eV, and k-points that span 60 Å or more. In its fixed potential we took the bands and their slopes at 1030 k-points in r²SCAN, on a mesh that is 2 times as fine near the Fermi level. Our own script then continued each level linearly across its cell of that mesh, found the chemical potential at 300 K, and averaged the number of open channels over the electrons' energies. The bulk's values are calculated likewise, along the same direction. The nominal thickness is that of a layer that holds the conductor's atoms at the bulk's mean volume for an atom. The excess energy is at 0 K, over as much of the bulk crystal as its atoms make. 1 fΩ m² is 10⁻¹⁵ Ω m², and one quantum is 77.5 µS.", "structure_found_by": "It's a flat cut through the crystal. It keeps r²SCAN's bulk lattice along its plane, in the shortest repeat. PBEsol relaxed all its atoms, both as cut and from a shaken start with no symmetry. The shaken one ended 0.006 eV lower, and r²SCAN then relaxed that. Longer repeats and other packings weren't searched, so it needn't be the lowest form, and a real film might reconstruct or break up. r²SCAN's relaxation has 0.1 eV of smearing, and k-points that span 40 Å or more. With those it also tried a start with parallel moments and one with mixed signs. No moment of 0.1 μB stayed that lowers the cell by 3 meV, so the final runs start with no spin.", "tests": "Our sums gave free electrons' exact conductance within 1% in one, two and three dimensions, but they can miscount at a node or a small gap, usually upwards, unless the mesh there is very fine. Several metals' bulk conductances are within about 1% of those that a second code, our DFT code, gave by another method, and CoSi's and CuAl2's within 3%. A finer mesh moved most tested bulks' by at most about 1%. In seven films, of Cu, Ru, Mo, NiAl, MoP, CoSi and NbAs, a cutoff of 600 eV, 5 Å more vacuum, denser k-points or a finer mesh for the bands moved r²SCAN's conductance by at most 1.1%, its excess energy by 0.4% and its work function by 0.03 eV (0.7%). ", "lab_check": "The conductance hasn't been checked against measurements. The work functions missed our check, on 24 clean faces of ten elements, in films of 1.5 nm or more, against Derry, Kern and Worth's recommended values (as arXiv:1902.07811 quotes them). On average r²SCAN's were 0.28 eV (5.9%) off, PBEsol's 0.20 eV (4.2%) and RPBE's 0.41 eV (8.7%), mostly too low, where our mark was 5%. Their changes between faces were 38 to 43% off, against a mark of 35%, though about 89% had the right sign.", "results": {"r²SCAN": {"ballistic_conductance_along": {"[001]": {"in_quanta_of_2e2_over_h_per_nm_of_width": 11.2, "per_area_of_the_cross_section_per_fOhm_m2": 0.695, "the_bulk's_per_fOhm_m2": 0.434, "over_the_bulk's": 1.6, "quanta_with_the_chemical_potential_shifted_by_eV": {"-0.2": 10.9, "-0.1": 10.9, "+0.1": 10.4, "+0.2": 9.68}, "conductivity_over_the_bulk's_if_all_states_had_one_lifetime": 0.99}, "[1-10]": {"in_quanta_of_2e2_over_h_per_nm_of_width": 8.12, "per_area_of_the_cross_section_per_fOhm_m2": 0.504, "the_bulk's_per_fOhm_m2": 0.457, "over_the_bulk's": 1.1, "quanta_with_the_chemical_potential_shifted_by_eV": {"-0.2": 9.34, "-0.1": 8.63, "+0.1": 6.01, "+0.2": 4.74}, "conductivity_over_the_bulk's_if_all_states_had_one_lifetime": 0.58}}, "density_of_states_at_the_chemical_potential_per_eV_and_atom_of_the_conductor": 0.368, "the_bulk's_density_of_states": 0.127, "work_function_eV": 5.06, "excess_energy_eV_per_atom": 0.237, "excess_energy_per_nominal_surface_J_m2": 1.87}, "PBEsol": {"lengths_scaled_by": 0.9995, "ballistic_conductance_along": {"[001]": {"in_quanta_of_2e2_over_h_per_nm_of_width": 10.9, "per_area_of_the_cross_section_per_fOhm_m2": 0.678, "the_bulk's_per_fOhm_m2": 0.445, "over_the_bulk's": 1.53, "quanta_with_the_chemical_potential_shifted_by_eV": {"-0.2": 11.3, "-0.1": 11.2, "+0.1": 10.7, "+0.2": 10.0}, "conductivity_over_the_bulk's_if_all_states_had_one_lifetime": 0.927}, "[1-10]": {"in_quanta_of_2e2_over_h_per_nm_of_width": 7.66, "per_area_of_the_cross_section_per_fOhm_m2": 0.476, "the_bulk's_per_fOhm_m2": 0.47, "over_the_bulk's": 1.01, "quanta_with_the_chemical_potential_shifted_by_eV": {"-0.2": 9.51, "-0.1": 8.39, "+0.1": 6.28, "+0.2": 5.22}, "conductivity_over_the_bulk's_if_all_states_had_one_lifetime": 0.473}}, "density_of_states_at_the_chemical_potential_per_eV_and_atom_of_the_conductor": 0.391, "the_bulk's_density_of_states": 0.135, "work_function_eV": 5.12, "excess_energy_eV_per_atom": 0.262, "excess_energy_per_nominal_surface_J_m2": 2.06}, "RPBE": {"lengths_scaled_by": 1.0104, "ballistic_conductance_along": {"[001]": {"in_quanta_of_2e2_over_h_per_nm_of_width": 10.7, "per_area_of_the_cross_section_per_fOhm_m2": 0.658, "the_bulk's_per_fOhm_m2": 0.456, "over_the_bulk's": 1.44, "quanta_with_the_chemical_potential_shifted_by_eV": {"-0.2": 11.2, "-0.1": 10.9, "+0.1": 10.4, "+0.2": 10.1}, "conductivity_over_the_bulk's_if_all_states_had_one_lifetime": 0.874}, "[1-10]": {"in_quanta_of_2e2_over_h_per_nm_of_width": 7.62, "per_area_of_the_cross_section_per_fOhm_m2": 0.469, "the_bulk's_per_fOhm_m2": 0.481, "over_the_bulk's": 0.975, "quanta_with_the_chemical_potential_shifted_by_eV": {"-0.2": 9.5, "-0.1": 8.22, "+0.1": 6.1, "+0.2": 5.37}, "conductivity_over_the_bulk's_if_all_states_had_one_lifetime": 0.457}}, "density_of_states_at_the_chemical_potential_per_eV_and_atom_of_the_conductor": 0.408, "the_bulk's_density_of_states": 0.145, "work_function_eV": 4.91, "excess_energy_eV_per_atom": 0.207, "excess_energy_per_nominal_surface_J_m2": 1.59}, "PBEsol+SOC": {"lengths_scaled_by": 0.9995, "ballistic_conductance_along": {"[001]": {"in_quanta_of_2e2_over_h_per_nm_of_width": 9.75, "per_area_of_the_cross_section_per_fOhm_m2": 0.606, "the_bulk's_per_fOhm_m2": 0.355, "over_the_bulk's": 1.71, "quanta_with_the_chemical_potential_shifted_by_eV": {"-0.2": 11.3, "-0.1": 11.2, "+0.1": 10.5, "+0.2": 9.37}, "conductivity_over_the_bulk's_if_all_states_had_one_lifetime": 1.06}, "[1-10]": {"in_quanta_of_2e2_over_h_per_nm_of_width": 6.73, "per_area_of_the_cross_section_per_fOhm_m2": 0.418, "the_bulk's_per_fOhm_m2": 0.342, "over_the_bulk's": 1.22, "quanta_with_the_chemical_potential_shifted_by_eV": {"-0.2": 8.74, "-0.1": 7.68, "+0.1": 6.17, "+0.2": 4.71}, "conductivity_over_the_bulk's_if_all_states_had_one_lifetime": 0.608}}, "density_of_states_at_the_chemical_potential_per_eV_and_atom_of_the_conductor": 0.379, "the_bulk's_density_of_states": 0.122}}, "agreement_on_the_conductance_per_area": {"[001]": {"range_across_methods_as_percent_of_their_mean": 13, "it_is": "above the bulk's in every method"}, "[1-10]": {"range_across_methods_as_percent_of_their_mean": 18, "it_is": "within 3% of the bulk's in at least one method"}}, "inside_the_film": {"about": "In r²SCAN. The shares of the conductance along [001] weigh each state by its projections on the atoms' spheres, which favour d orbitals.", "layers": 6, "spacings_of_the_top_layers_in_the_bulk_and_here_A": [[2.079, 2.066], [2.079, 2.073], [2.079, 2.071]], "percent_of_the_conductance_by_layer_from_the_top": [["OsSi", 26.6], ["OsSi", 12.1], ["OsSi", 11.3], ["OsSi", 11.3], ["OsSi", 12.1], ["OsSi", 26.6]]}, "structure_in_r²SCAN": {"repeat_A": [[2.9396, 0.0, 0.0], [0.0, 4.1573, 0.0]], "currents'_directions": {"[001]": [1.0, 0.0, 0.0], "[1-10]": [0.0, 1.0, 0.0]}, "atoms_A": [["Os", 2.971, -0.001, 7.581], ["Si", 1.493, 2.078, 7.427], ["Os", 2.875, 2.078, 9.611], ["Si", 1.47, -0.001, 9.53], ["Os", 2.98, -0.001, 11.642], ["Si", 1.462, 2.078, 11.644], ["Os", 2.899, 2.078, 13.714], ["Si", 1.478, -0.001, 13.713], ["Os", 3.006, 0.0, 15.746], ["Si", 1.472, 2.079, 15.827], ["Os", 2.912, 2.079, 17.775], ["Si", 1.451, 0.0, 17.929]]}, "run_times": ["r²SCAN relaxation of a bulk crystal, in VASP, 2 runs (2 atoms): 11 to 23 s each on 16 vCPUs (AMD EPYC, Intel Xeon).", "r²SCAN bands of a bulk crystal, in VASP (2 atoms): 184 s on 16 vCPUs (Intel Xeon).", "PBEsol relaxation of a bulk crystal, in VASP, 2 runs (2 atoms): 5 to 8 s each on 16 vCPUs (AMD EPYC).", "PBEsol bands of a bulk crystal, in VASP (2 atoms): 75 s on 16 vCPUs (AMD EPYC).", "RPBE relaxation of a bulk crystal, in VASP, 2 runs (2 atoms): 6 to 12 s each on 16 vCPUs (AMD EPYC).", "RPBE bands of a bulk crystal, in VASP (2 atoms): 102 s on 16 vCPUs (AMD EPYC).", "PBEsol bands with spin–orbit coupling of a bulk crystal, in VASP (2 atoms): 356 s on 16 vCPUs (AMD EPYC).", "PBEsol relaxation of a film, in VASP, 2 runs (12 atoms): 149 to 609 s each on 16 vCPUs (AMD EPYC, Intel Xeon).", "r²SCAN relaxation of a film, in VASP (12 atoms): 420 s on 16 vCPUs (AMD EPYC).", "r²SCAN single point of a film, in VASP, 2 runs (12 atoms): 608 to 1,044 s each on 16 vCPUs (AMD EPYC, Intel Xeon).", "r²SCAN bands of a film, in VASP (12 atoms): 4,343 s on 16 vCPUs (AMD EPYC).", "r²SCAN single point of a bulk crystal, in VASP (2 atoms): 52 s on 16 vCPUs (AMD EPYC).", "PBEsol bands of a film, in VASP (12 atoms): 1,644 s on 16 vCPUs (AMD EPYC).", "PBEsol single point of a bulk crystal, in VASP (2 atoms): 32 s on 16 vCPUs (Intel Xeon).", "RPBE bands of a film, in VASP (12 atoms): 2,085 s on 16 vCPUs (Intel Xeon).", "RPBE single point of a bulk crystal, in VASP (2 atoms): 55 s on 16 vCPUs (Intel Xeon).", "PBEsol bands with spin–orbit coupling of a film, in VASP (12 atoms): 3,060 s on 16 vCPUs (AMD EPYC)."]}